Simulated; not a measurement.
{"formula": "WO3", "space_group": "P-1", "property": "point defect", "of": {"defect": "interstitial O"}, "method": {"name": "HSE06 supercell at one k-point, with the atoms held where r²SCAN left them after a search in PBEsol, and corrected for its size", "program": "VASP 6.6.1, with our DFT code for the band gap and the permittivities, and pydefect 0.10.1 for the correction", "known_error": "This sort of defect wasn't checked systematically, but donors' levels deeper than 0.1 eV were 0.3 eV from measured ones on average, and anion vacancies' 0.5 eV."}, "notes": ["Charges from +2 to −2 were calculated, in a supercell of 64 atoms whose images lie 10.5 Å apart. There, at one mean-value k-point, away from Γ, VASP relaxed 19 defect structures with PBEsol, and then, with r²SCAN, the best at each charge that the defect held. A relaxation stops, often at its first step in the second functional, once it is predicted to gain under 4 meV more in the first or 8 meV in the second, and that gain is counted. One that runs out of steps may have up to 50 meV left. The size correction (after Kumagai and Oba) uses a static permittivity of 11 to 79 by axis.", "Each charge's spin was chosen in PBEsol, at a k-point that splits degenerate levels, so a higher one may be the true one. Only its likeliest places were calculated, so a lower one may have been missed. Only the nearest neighbours are listed, so longer bonds may be left out.", "The remaining notes are on the crystal's structure and ground state.", "The gap in r²SCAN is typically 20 to 30% too narrow, by our tests."], "caution": "Some of these results are doubtful; see the notes after them.", "values": {"host_band_gap_eV": 2.97, "stable_charges": [2, 1, 0, -2], "transition_levels": [{"charges": "+2/+1", "above_valence_band_eV": 1.59, "below_conduction_band_eV": 1.38}, {"charges": "+1/0", "above_valence_band_eV": 1.67, "below_conduction_band_eV": 1.3}, {"charges": "0/-2", "above_valence_band_eV": 2.6, "below_conduction_band_eV": 0.37}]}, "structure": {"cell": {"a": 7.361, "b": 7.525, "c": 7.734, "alpha": 89.02, "beta": 89.31, "gamma": 89.33}, "sites": [["W", "2i", 0.2429, 0.022, 0.284], ["W", "2i", 0.2488, 0.5244, 0.2167], ["W", "2i", 0.2514, 0.5292, 0.7192], ["W", "2i", 0.257, 0.0267, 0.7815], ["O", "2i", -0.0001, 0.9667, 0.2828], ["O", "2i", 0.0019, 0.4663, 0.7805], ["O", "2i", 0.2178, 0.5351, 0.4947], ["O", "2i", 0.2154, 0.0342, 1.0052], ["O", "2i", 0.2169, 0.2586, 0.276], ["O", "2i", 0.214, 0.7588, 0.7693], ["O", "2i", 0.2855, 0.7589, 0.2246], ["O", "2i", 0.2835, 0.2585, 0.731], ["O", "2i", 0.2823, 0.488, 0.9947], ["O", "2i", 0.2843, 0.9871, 0.5054], ["O", "2i", 0.4979, 0.4655, 0.282], ["O", "2i", 0.4996, 0.0331, 0.2153]], "relaxed_in": "r²SCAN", "starting_structure": "a measured one from the Crystallography Open Database"}, "ground_state": {"method": "r²SCAN", "program": "our DFT code", "energy_above_hull_meV_per_atom": 0, "magnetic_order": "none"}, "notes_on_the_results": {"notes": ["VASP then ran HSE06 on five of the defect's structures and on the perfect cell, with the atoms held. Those are the states that were stable in r²SCAN or might become so, and the hybrid hasn't tested any other charge. The valence-band top is the perfect cell's highest level, moved by r²SCAN's step from its k-point to the true top, and the gap of 3.0 eV is HSE06's by our DFT code. These values leave out spin–orbit coupling, which narrows the ground state's gap by 0.05 eV.", "As the Fermi level rises through the gap, the defect's charge goes from +2 to +1, then 0, then −2. (+2/+1) lies 1.59 eV above the valence-band top and 1.38 eV below the conduction-band bottom. (+1/0) lies 1.67 eV above the valence-band top and 1.30 eV below the conduction-band bottom. (0/−2) lies 2.60 eV above the valence-band top and 0.37 eV below the conduction-band bottom. It takes more than one electron at once (negative U), and there the charge −1 lies 0.52 eV higher.", "Counting from the valence-band top, the study from r²SCAN's energies, in the same gap, has (+2/+1) at 1.56 eV; (+1/0) at 1.59 eV; (0/−2) at 2.48 eV.", "At a charge of −2, it has 1 W at 1.71 Å. At a charge of 0, it has 1 O at 1.45 Å. At a charge of +1, with one unpaired electron and 90% of the atoms' spin on two O, it has 1 O at 1.32 Å. At a charge of +2, it has 2 O at 1.41 to 1.52 Å.", "At a charge of +2, HSE06 leaves a force of 1.4 eV/Å, net of any in the perfect cell, on an atom, so that state might gain up to some tenths of an eV by relaxing.", "The charge +1 is stable by only 0.04 eV, which is within this method's error, so it may not be stable at all. In such a compound of W, HSE06's gap may be too wide as well as too narrow, and the levels' depths err with it."]}, "run_times": {"this_property": ["Our DFT code, r²SCAN single point (32 atoms, 3×3×3 k-mesh): 17 s on 4 vCPUs (Intel Xeon 6975P-C).", "Our DFT code, HSE06 single point (32 atoms, 3×3×3 k-mesh): 2.1 min on 32 vCPUs (AMD EPYC).", "Our DFT code, r²SCAN single point with band energies (32 atoms, 48 k-points, bands at 4 k-points): 31 s on 16 vCPUs (Intel Xeon).", "Our DFT code, r²SCAN DFPT Γ-point phonons, permittivity and Born charges with their ground state (32 atoms, 36 k-points, further k-points of its own for the field's response): 4.0 min on 16 vCPUs (AMD EPYC).", "pydefect, finite-size charge corrections, 21 runs: 1 to 3 s each on 4 vCPUs (AMD EPYC), summing to 41 s.", "Its runs, timed or not, include those on the perfect crystal, and the semilocal search for the defect's structures."]}}